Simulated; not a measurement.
{"formula": "Zr3AuN", "space_group": "Pm-3m", "property": "optical response and colour of a metal", "method": {"name": "r²SCAN", "program": "dft", "known_error": "In our tests on 21 metals, its reflectance near 633 nm missed the measured one by 4 percentage points in the median, but by 19 to 28 in copper, TiN and AuAl₂, and in an earlier test by 38 in VN."}, "notes": ["The spectrum is that of independent particles, without local fields or spin–orbit coupling. The free electrons' damping isn't calculated, but taken as 0.1 eV. The transitions between bands are smeared by 0.1 eV, and their lifetimes, which would smooth peaks and dips, are left out.", "A reflectance is a flat surface's at normal incidence, and the colour is that of its mirror reflection in daylight. They and ε are means over polarisations. The film is free-standing and has that mean ε, and the sunlight is AM1.5G. The sphere is far smaller than the wavelength, and a value for a range is a mean over photon energy. The dip is the lowest clear local minimum from 390 to 750 nm, and its place is only rough.", "r²SCAN puts the filled d bands of Au too high, so any transitions from them begin too low, in a true metal by some tenths of an eV.", "The lowest plasmon is taken as the first energy at which ε₁ rises through zero with an ε₂ under 2, or under 5 if that zero is sharp. The strongest peak of energy loss can lie far higher."], "caution": "The crystal's structure or ground state is in some doubt; see the notes after the results.", "structure": {"cell": {"a": 4.445}, "sites": [["Zr", "3c", 0, 0.5, 0.5], ["Au", "1a", 0, 0, 0], ["N", "1b", 0.5, 0.5, 0.5]], "relaxed_in": "r²SCAN", "starting_structure": "a calculated one from the Alexandria database"}, "values": {"unscreened_plasma_energy_of_free_electrons_eV": 3.83, "lowest_plasmon_eV": 3.56, "interband_onset_eV": null, "width_of_clear_window_above_plasmon_eV": 0.0, "reflectance_percent": {"450 nm": 55, "550 nm": 51, "633 nm": 51, "650 nm": 51}, "permittivity_at_633_nm": {"ε1": 6.5, "ε2": 22}, "dip_in_reflectance": {"wavelength_nm": 460, "reflectance_percent": 53}, "interband_ε2": {"0.5 eV": 4.9, "0.75 eV": 21, "1 eV": 30, "1.25 eV": 20, "1.5 eV": 20, "2 eV": 22, "3 eV": 12, "5 eV": 7.2}, "colour_CIELAB": {"L*": 78, "a*": -1, "b*": -3, "C*": 4}, "sunlight_absorbed_by_an_opaque_piece_percent": 47, "daylight_through_a_10_nm_film_percent": 20, "absorption_of_a_small_sphere_in_water_um2_per_um3": {"400 to 700 nm": 13, "700 to 1350 nm": 5.2}, "mean_interband_ε2_from_800_to_2500_nm": 21}, "ground_state": {"method": "r²SCAN", "program": "dft", "energy_above_hull_meV_per_atom": 79, "magnetic_order": "none"}, "notes_on_the_results": {"notes": ["The mean ε₁ first rises through zero at 0.59 eV, but with an ε₂ of 17 that is too damped to count as a plasmon. The lowest zero that is sharp, or has little loss, is the plasmon at 3.56 eV.", "Up to 8 eV, the mean ε₂ of the transitions between bands has local peaks of 33 at 0.9 eV, 24 at 2.4 eV, 11 at 4.1 eV and 11 at 6.2 eV. It is already over 1 at 0.3 eV, the lowest energy that is looked at, so no onset is given. It is over 1 at the plasmon, so no clear window, in which it would stay under 1, opens there.", "Between 0.5 and 5 eV, a small sphere of it in water absorbs with its most prominent peak at 3.41 eV, where its cross-section for each volume is 62 μm² per μm³ and ε is −2.1 + 5.5i. The sphere's plasmon needs ε₁ near −3.5 and a small ε₂.", "The remaining notes are on the crystal's structure and ground state.", "The crystal lies 79 meV per atom above another structure of this formula, one from Alexandria in space group Cmcm."]}, "run_times": {"this_property": ["r²SCAN single point with independent-particle optics (5 atoms, 686 k-points, 42 empty bands, k·p interpolation between the k-points): 6.5 min on 4 vCPUs (AMD EPYC)."]}}